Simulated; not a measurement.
{"formula": "Ba2Ti5O9", "space_group": "Pmm2", "property": "Bader charges", "method": {"name": "r²SCAN+U (U = 1.4 eV on Ti), with Bader's analysis of the density", "program": "our DFT code", "known_error": "In our tests on over 100 crystals, our DFT code's and VASP's mean charges of an element differed by 0.01 e in the median, and by about 0.3 e at most, in perchlorates, where our DFT code's match a calculation with all the electrons."}, "notes": ["Sites are numbered by element in the order of the structure's list, and are given only where an element's atoms differ by 0.05 e or more.", "A Bader charge is not an oxidation state: in a salt it's usually smaller, and in an alloy it also counts how the atoms share the space.", "Our own script averages the atoms' charges, and gives any maximum of the density on a bond between two like atoms of a non-metal or metalloid to those atoms.", "The remaining notes are on the crystal's structure and ground state.", "r²SCAN+U can choose the wrong magnetic order, or give one to a crystal that really has none.", "A U can give moments to a compound with one d electron that really has none, as it does the metal SrVO₃, and VO₂, whose ions really pair.", "With a U, an order of the d orbitals can distort a crystal far more than it really does."], "caution": "The crystal's structure or ground state is in some doubt; see the notes after the results.", "values": {"mean_charges_e": {"Ba": 1.58, "Ti": 1.77, "O": -1.34}, "charges_of_unlike_sites_e": {"Ti1": 1.28, "Ti2": 1.42, "Ti3": 2.34, "Ti4": 1.91, "O1": -1.37, "O2": -1.33, "O3": -1.3, "O4": -1.35, "O5": -1.35, "O6": -1.32}, "mean_basin_volumes_Å3": {"Ba": 20.8, "Ti": 9.3, "O": 12.3}}, "structure": {"cell": {"a": 4.041, "b": 12.231, "c": 4.023}, "sites": [["Ba", "2g", 0, 0.3349, 0], ["Ti", "1a", 0, 0, 0.4984], ["Ti", "1c", 0.5, 0, 0.9988], ["Ti", "1d", 0.5, 0.5, 0.4855], ["Ti", "2h", 0.5, 0.1779, 0.4997], ["O", "1a", 0, 0, 0.9997], ["O", "1b", 0, 0.5, 0.511], ["O", "1d", 0.5, 0.5, 0.0204], ["O", "2g", 0, 0.1681, 0.5046], ["O", "2h", 0.5, 0.1683, 0.0076], ["O", "2h", 0.5, 0.3379, 0.5106]], "relaxed_in": "r²SCAN+U (U = 1.4 eV on Ti)", "starting_structure": "a calculated one, made by putting other elements into a structure from the Materials Project or the Crystallography Open Database and relaxing it with the learned potential PET-OMat"}, "ground_state": {"method": "r²SCAN+U", "program": "our DFT code", "energy_above_hull_meV_per_atom": 40, "magnetic_order": "antiferromagnetic"}, "notes_on_the_results": {"notes": ["The remaining notes are on the crystal's structure and ground state.", "The crystal's relaxation began in space group P4/mmm with 16 atoms in the primitive cell, and didn't keep that symmetry.", "The lowest calculated mixture of competing phases rests on the fitted energy of Ti, with which that metal's compounds are usually off by 0.1 eV for each of its atoms, and seldom by over 0.3. Alloys and other metal-rich compounds of Ti are left out in r²SCAN+U, and one of them might lower the mixture.", "Against the structure on which the magnetic orders were first compared, the lowest one's relaxation shifts atoms by up to 0.07 Å."]}, "run_times": {"this_property": ["Our DFT code, r²SCAN+U single point with Bader charges (32 atoms, 216 k-points, spin-polarised): 2.3 min on 16 vCPUs (AMD EPYC)."]}}